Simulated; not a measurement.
{"formula": "Mg2PdCu", "space_group": "P4/mmm", "property": "optical response and colour of a metal", "method": {"name": "r²SCAN", "program": "dft", "known_error": "In our tests on 21 metals, its reflectance near 633 nm missed the measured one by 4 percentage points in the median, but by 19 to 28 in copper, TiN and AuAl₂, and in an earlier test by 38 in VN."}, "notes": ["The spectrum is that of independent particles, without local fields or spin–orbit coupling. The free electrons' damping isn't calculated, but taken as 0.1 eV. The transitions between bands are smeared by 0.1 eV, and their lifetimes, which would smooth peaks and dips, are left out.", "A reflectance is a flat surface's at normal incidence, and the colour is that of its mirror reflection in daylight. They and ε are means over polarisations. The film is free-standing and has that mean ε, and the sunlight is AM1.5G. The sphere is far smaller than the wavelength, and a value for a range is a mean over photon energy. The dip is the lowest clear local minimum from 390 to 750 nm, and its place is only rough.", "r²SCAN puts the filled d bands of Cu too high, so any transitions from them begin too low, in a true metal by some tenths of an eV.", "The lowest plasmon is taken as the first energy at which ε₁ rises through zero with an ε₂ under 2, or under 5 if that zero is sharp. The strongest peak of energy loss can lie far higher. Over 8 eV ε₁ often grazes zero, so the plasmon can be many eV wide, and another zero could have counted. Its energy hasn't been tested against measurement."], "values": {"unscreened_plasma_energy_of_free_electrons_eV": 7.92, "least_unscreened_plasma_energy_over_polarisations_eV": 7.77, "polarisation_of_plasmon_and_onset": "none, as they are those of the mean ε", "lowest_plasmon_eV": 8.0, "interband_onset_eV": null, "reflectance_percent": {"450 nm": 65, "550 nm": 62, "633 nm": 77, "650 nm": 78}, "permittivity_at_633_nm": {"ε1": -12, "ε2": 7.3}, "dip_in_reflectance": {"wavelength_nm": 530, "reflectance_percent": 60}, "interband_ε2": {"0.5 eV": 46, "0.75 eV": 34, "1 eV": 14, "1.25 eV": 7.7, "1.5 eV": 5.1, "2 eV": 6.4, "3 eV": 6.4, "5 eV": 3.6}, "plasmonic_quality_−ε1/ε2_at_633_nm": 1.7, "colour_CIELAB": {"L*": 85, "a*": 8, "b*": 2, "C*": 8}, "sunlight_absorbed_by_an_opaque_piece_percent": 20, "daylight_through_a_10_nm_film_percent": 40, "width_of_hyperbolic_range_eV": 0.0, "absorption_of_a_small_sphere_in_water_um2_per_um3": {"400 to 700 nm": 25, "700 to 1350 nm": 1.7}, "mean_interband_ε2_from_800_to_2500_nm": 20}, "structure": {"cell": {"a": 4.438, "c": 3.15}, "sites": [["Mg", "2e", 0, 0.5, 0.5], ["Pd", "1a", 0, 0, 0], ["Cu", "1c", 0.5, 0.5, 0]], "relaxed_in": "r²SCAN", "starting_structure": "a calculated one from the Alexandria database"}, "ground_state": {"method": "r²SCAN", "program": "dft", "energy_above_hull_meV_per_atom": 36, "magnetic_order": "none"}, "notes_on_the_results": {"notes": ["The free electrons' plasma energy is 7.92 eV (8.0 across c and 7.8 along c). With the transitions between bands, the lowest plasmon lies at 8.00 eV, where the mean ε₁ rises through zero and ε₂, with the free electrons' part, is 1.9. By axis, the lowest plasmons are: none under 8 eV across c and 7.88 eV along c.", "Up to 8 eV, the mean ε₂ of the transitions between bands has a local peak of 9.5 at 2.5 eV. It is already over 1 at 0.3 eV, the lowest energy that is looked at, so no onset is given. A clear window, in which it stays under 1 just above the plasmon, is looked for only where the plasmon lies under 5 eV.", "The absorption of a small sphere of it in water has no strong, clear peak between 0.5 and 5 eV, but rises to 122 μm² per μm³ by 5 eV. The sphere's plasmon needs ε₁ near −3.5 and a small ε₂.", "From 7.89 eV to 8 eV, the highest that is looked at, ε₁ is negative for one polarisation and positive for another. But to count as hyperbolic it has to be larger in size than ε₂ in both, and no such range is 0.05 eV wide. Within that stretch it comes nearest at 7.96 eV, where ε is −0.05 + 1.9i across c and 0.05 + 1.9i along c."]}, "run_times": {"this_property": ["r²SCAN single point with independent-particle optics (4 atoms, 882 k-points, 441-point k-mesh for the optics, 55 bands, k·p interpolation between the k-points): 45 s on 4 vCPUs (Intel Xeon)."]}}